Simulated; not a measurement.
{"title": "Selective deposition: binding and first reactions of nPrCOOH [butanoic acid] on bare Mo(110)", "notation": "A star marks what is bound to the surface.", "series": [{"series": "Selective deposition: nPrCOOH [butanoic acid] on each surface", "what_changes": "the surface"}, {"series": "Selective deposition: each inhibitor on bare Mo(110)", "what_changes": "the inhibitor"}], "method": {"slab": "The slab was cut from the bulk crystal, with 4 atomic layers. The lowest 2 are held at the bulk's places. For this record DFT relaxed all but the 32 held atoms of the slab's 64 (Mo₆₄), in a periodic cell of 10.89 by 10.89 Å at 109° (1.12 nm²) that is 27.5 Å high.", "dft": "Plane-wave PAW DFT, with a cutoff of 540 eV (around which the plane waves fade out), a 3×3 mesh of k-points centred on Γ, Gaussian smearing of 0.2 eV and a dipole correction. Each gas is one molecule in a box, at the same cutoff. Structures were converged on r²SCAN+rVV10's own forces, to 0.03 eV/Å unless a doubt says otherwise, by our optimiser, in which a learned potential only chooses the next point. Each energy is then a single point with a search for lower electronic states, magnetic ones included. The values in optB88-vdW, rev-vdW-DF2 and RPBE are such single points on r²SCAN+rVV10's structures, and not those methods' own minima or saddles. RPBE has no dispersion term, so can put a state that dispersion binds, as it does a large adsorbed molecule, far too high. The values on a finer k-mesh are single points on the same structures.", "search_for_poses": "Poses of the whole molecule were proposed by the learned potential PET-MAD-S 1.6.0 and another learned potential, from 240 starts and by brief heating. DFT relaxed 7 of the lowest. The bound state is the lowest that stayed whole, of those and of the reactions' own starts, and a lower one may exist.", "search_for_reactions": "The sorts of reaction were chosen by rule, from the molecule's groups and the face's sites. Each was searched with the potential PET-MAD (PET-MAD-S 1.6, learned from r²SCAN without spin), with D3(BJ) added, from many docked starts at a few sites of each kind and from the lowest poses, by climbing from half-made bonds and by driving them. DFT followed the likeliest paths of the likeliest sorts, going by their tops and by how firmly their products are held. A product is its own path's, and a lower one may lie at another site. A saddle has a negative curvature in DFT, and was followed down on both sides. No barrier was searched for between the gas, the bound state and a path's own start. A lower path, or another reaction altogether, may exist.", "warnings": "The optimiser's points go through the program's interface for dynamics, which can warn of a trajectory's energy whenever the search jumps to an unrelated structure. A real change of electronic state at a given structure shows against its single point, and is then listed as a doubt.", "states": "All of these are r²SCAN+rVV10's, unless a key names another method. An atom's number is its place in the cell, and a bonded neighbour is any atom within about 1.3 times the sum of the covalent radii, which at a saddle can be a mere contact. Energies count from the surface before the step, with any arriving gas far away. An imaginary wavenumber is from DFT's curvature along a direction that the optimiser's model gave, so its size is a lower limit. Where a molecule has no bound empty level, its LUMO is a state of its box. A d band's centre is taken from 10 eV below the Fermi level to 5 eV above. The dipole is the whole cell's, and is positive where its positive end is on top. Lists of vibrations hold the other atoms still, and so can give a smaller imaginary one. Positions are those of the molecule and the atoms that hold it, with the vacuum along +z."}, "known_errors": ["This method's transition states missed our check against measurements: r²SCAN+rVV10 put 18 of 19, mostly of small molecules on silicon and metals, lower against the gas than experiments do, and was off by 0.38 eV on average (76% of their mean size, or 3.7 decades in a rate at 250 °C), and rev-vdW-DF2 by 0.30 eV (59%). A second check judged r²SCAN+rVV10's mean errors by pass marks that we fixed beforehand. Its measurements are mostly of small molecules, and its desorptions mostly of weakly bound ones, near 200 K. The 55 free-energy barriers to desorption from metals were 22% off, mostly too high, which passes, but is no better than guessing one value for all (rev-vdW-DF2 was 30% off, mostly too low, and misses). Without Au and Ag r²SCAN+rVV10's error is 32%, which would miss. The 31 on bare oxides and graphite were 18% off, which passes (rev-vdW-DF2 was 29% off, and misses). The 20 prefactors of desorption were 1.5 decades off, mostly too high, which only just passes, but is no better than guessing one value for all. The 16 free-energy barriers to a first reaction on metals were 26% off, mostly too low, which misses (rev-vdW-DF2 was 26% off, mostly too low, and misses). The 14 free-energy barriers to a layer's decomposition on metals were 51% off, mostly too high, which misses, and is no better than guessing one value for all (rev-vdW-DF2 was 50% off, and misses). The worst was four times too high, in a perfect layer that left its fragments no free site, and 3 more layers gave no value. The 10 chances that a precursor reacts at a collision were 4.2 decades off, too high in 8, which misses, and is no better than guessing one value for all (rev-vdW-DF2 was 4.0 decades off, too high in 8, and misses). About half of those references are our estimates from the dose that saturates a face, whereas the calculation is for its best site. The 12 chances that H₂ or CH₄ reacts at a collision with a metal were 1.6 decades off, too high in 12, which passes (rev-vdW-DF2 was 1.0 decades off, too high in 10, and passes). The 43 full layers' densities were 27% off, which misses. On metals the outcome was right for 42 of 43 molecules that react on heating, and 18 of 27 that leave whole, which misses. Another 5 of its slowest cases hadn't ended. No rate was checked for a precursor of Mo, Ru or Hf, on a native oxide, or for any precursor on a layer.", "In r²SCAN+rVV10, 39 bound states moved by 0.02 eV on average (1% of the binding), and by 0.2 eV at most. The tops of 34 fastest reactions moved by 0.11 eV (11% of the barrier): four were lower by 0.1 to 0.5 eV, and three were higher, the worst by 0.8 and 1.2 eV. Once a slower reaction's top fell by 0.5 eV, which made it the fastest. Both searches share their potentials and their rules for sites, so they can miss the same path.", "Outside the rates, energies are electronic ones, extrapolated to no smearing, with no zero-point, thermal or entropy terms and no spin–orbit coupling. They hold for this slab and coverage, and the slab's size wasn't varied for this case.", "The face is one ideal slab, without steps, defects or impurities other than any that its description names, and it carries one such molecule in each cell.", "These are calculated steps on ideal slabs, and no forecast of whether or where a film grows, even where the methods agree. A rule that we built on such steps called 22 of 50 published cases of selective deposition rightly (44%), where always saying “no selectivity” gets 25."], "binding": {"value": {"quantity": "adsorption energy, which is negative where it binds. With its sign turned it's the barrier to desorption, if none lies in the way of adsorption", "eV": {"r²SCAN+rVV10": -2.06, "optB88-vdW": -1.84, "rev-vdW-DF2": -1.79, "RPBE": -0.4, "r²SCAN+rVV10 on a finer k-mesh": -2.08}, "agreement": "The slab's 3 methods with dispersion agree on the sign, and span 0.27 eV, or 13% of r²SCAN+rVV10's value. RPBE, without dispersion, has the same sign as r²SCAN+rVV10."}, "relaxed_poses_above_the_lowest_in_r²SCAN+rVV10_eV": "0.00, 0.02, 0.03, 0.05, 0.06, 0.58, 0.59. These are the relaxations' own energies, before any search for a lower magnetic state.", "held_by": "1 bond between its C and the face's Mo and 4 bonds between its O and the face's Mo", "shortest_distances_Å": {"its C to the face's Mo": 2.16, "its O to the face's Mo": 2.14}, "its_most_stretched_bond": "C–O, by 20%", "states": {"the surface alone": {"bonded_neighbours_Å": {"Mo54": "10 Mo at 2.65 to 3.14", "Mo59": "10 Mo at 2.65 to 3.14"}, "bader_charges_e": {"Mo54": -0.07, "Mo59": -0.07}, "work_function_eV": 4.74, "d_band_centres_from_the_fermi_level_eV": {"Mo54": -0.34, "Mo59": -0.34}, "dipole_e_Å": 0.08}, "the free molecule": {"bonded_neighbours_Å": {"C68": "O69 1.20, O70 1.36, C67 1.50", "O69": "C68 1.20"}, "bader_charges_e": {"C68": 1.63, "O69": -1.23}, "homo_lumo_gap_eV": {"r²SCAN+rVV10": 6.03}}, "the bound molecule": {"bonded_neighbours_Å": {"Mo54": "O69 2.14, 10 Mo at 2.66 to 3.22", "Mo59": "C68 2.16, O69 2.34, 10 Mo at 2.69 to 3.22", "C68": "O70 1.44, O69 1.44, C67 1.50, Mo59 2.16", "O69": "C68 1.44, Mo54 2.14, Mo55 2.18, Mo59 2.34"}, "bader_charges_e": {"Mo54": 0.2, "Mo59": 0.29, "C68": 0.63, "O69": -1.16, "sum over the atoms from the gas": -1.04}, "work_function_eV": 3.98, "dipole_e_Å": 0.53}}, "vibrations": {"method": "r²SCAN+rVV10, harmonic, with imaginary wavenumbers written as negative", "moving_atoms": "C4H8O2", "zero_point_energy_less_the_reactants_eV": -0.05, "wavenumbers_per_cm": [3585, 3100, 3087, 3051, 3018, 3010, 2935, 2896, 1494, 1492, 1460, 1444, 1398, 1367, 1320, 1288, 1268, 1230, 1128, 1122, 1094, 1055, 918, 901, 882, 762, 722, 600, 549, 507, 447, 406, 316, 259, 254, 232, 183, 138, 126, 100, 59, 31]}, "positions_Å": "Mo54 5.45 7.66 12.61; Mo55 4.48 10.31 12.63; Mo58 8.26 7.64 12.70; Mo59 7.29 10.30 12.64; C65 6.11 12.19 17.32; C66 6.17 11.54 15.95; C67 6.89 10.19 15.98; C68 7.02 9.51 14.64; O69 5.74 9.23 14.04; O70 7.71 8.26 14.79; H71 5.60 13.16 17.26; H72 5.55 11.56 18.02; H73 7.11 12.35 17.73; H74 6.71 12.20 15.25; H75 5.17 11.41 15.54; H76 7.90 10.31 16.37; H77 6.35 9.51 16.66; H78 7.18 7.63 15.32"}, "reactions": [{"sort": "scission of its O–H bond", "equation": "nPrCOOH → C₄H₇O* + O* + H*, in which further bonds part too", "reacting_bonds": {"where_the_path's_search_began": "with the molecule's H brought to a Mo atom bonded to ten Mo, and its O to a Mo atom bonded to ten Mo", "bonds_to_break": ["O70–H78"], "pairs_that_the_search_drew_together": ["H78–Mo58", "O69–Mo54"]}, "outcome": "One saddle was found on the path.", "doubts": ["Some of these results are doubtful; see the notes after them."], "values": [{"quantity": "barrier, from the bound molecule to the highest saddle", "eV": {"r²SCAN+rVV10": 0.48, "optB88-vdW": 0.52, "rev-vdW-DF2": 0.46, "RPBE": 0.65, "r²SCAN+rVV10 on a finer k-mesh": 0.48}, "agreement": "The slab's 3 methods with dispersion span 0.06 eV, or 12% of r²SCAN+rVV10's value."}, {"quantity": "energy of the highest saddle, from the reactants apart", "eV": {"r²SCAN+rVV10": -1.58, "optB88-vdW": -1.32, "rev-vdW-DF2": -1.33, "RPBE": 0.25, "r²SCAN+rVV10 on a finer k-mesh": -1.6}, "agreement": "The slab's 3 methods with dispersion agree on the sign, and span 0.26 eV, or 16% of r²SCAN+rVV10's value. RPBE, without dispersion, has the opposite sign to r²SCAN+rVV10."}, {"quantity": "reaction energy with all the products on the surface, from the reactants apart", "eV": {"r²SCAN+rVV10": -4.62, "optB88-vdW": -4.25, "rev-vdW-DF2": -4.22, "RPBE": -2.65, "r²SCAN+rVV10 on a finer k-mesh": -4.65}, "agreement": "The slab's 3 methods with dispersion agree on the sign, and span 0.40 eV, or 9% of r²SCAN+rVV10's value. RPBE, without dispersion, has the same sign as r²SCAN+rVV10."}], "notes": ["In the potential, 1 of the 45 paths that were found reached the product with no saddle."], "states": [{"state": "the path's start", "is": "a minimum", "energy_eV": -2.04, "lengths_Å": {"O70–H78": 0.97, "H78–Mo58": 2.83, "O69–Mo54": 2.15}, "bonded_neighbours_Å": {"Mo54": "O69 2.15, 10 Mo at 2.66 to 3.21", "Mo58": "O70 2.24, 10 Mo at 2.62 to 3.22", "O69": "C68 1.44, Mo54 2.15, Mo55 2.19, Mo59 2.31", "O70": "H78 0.97, C68 1.44, Mo58 2.24", "H78": "O70 0.97"}, "bader_charges_e": {"Mo54": 0.19, "Mo58": 0.21, "O69": -1.17, "O70": -1.17, "H78": 0.58, "sum over the atoms from the gas": -1.04}, "work_function_eV": 3.89, "dipole_e_Å": 0.59, "other_bonds_since_the_reactants": "Mo55–O69, Mo58–O70, Mo59–C68 and Mo59–O69 formed"}, {"state": "the saddle", "is": "a saddle", "energy_eV": -1.58, "lengths_Å": {"O70–H78": 1.24, "H78–Mo58": 2.12, "O69–Mo54": 2.14}, "imaginary_wavenumber_per_cm": 1383, "bonded_neighbours_Å": {"Mo54": "O69 2.14, H78 2.16, 10 Mo at 2.63 to 3.20", "Mo58": "H78 2.12, O70 2.18, 10 Mo at 2.62 to 3.22", "O69": "C68 1.45, Mo54 2.14, Mo55 2.19, Mo59 2.25", "O70": "H78 1.24, C68 1.39, Mo58 2.18", "H78": "O70 1.24, Mo58 2.12, Mo54 2.16"}, "bader_charges_e": {"Mo54": 0.24, "Mo58": 0.3, "O69": -1.14, "O70": -1.11, "H78": 0.14, "sum over the atoms from the gas": -1.31}, "work_function_eV": 4.17, "dipole_e_Å": 0.42, "other_bonds_since_the_reactants": "Mo55–O69, Mo59–C68 and Mo59–O69 formed"}, {"state": "the path's end", "is": "a minimum", "energy_eV": -4.62, "lengths_Å": {"O70–H78": 3.13, "H78–Mo58": 2.05, "O69–Mo54": 2.05}, "bonded_neighbours_Å": {"Mo54": "H78 1.92, O69 2.05, 10 Mo at 2.70 to 3.15", "Mo58": "H78 2.05, O70 2.08, C68 2.38, 10 Mo at 2.70 to 3.27", "O69": "Mo55 1.99, Mo54 2.05, Mo59 2.06", "O70": "C68 1.42, Mo58 2.08, Mo62 2.13", "H78": "Mo54 1.92, Mo53 2.01, Mo58 2.05"}, "bader_charges_e": {"Mo54": 0.47, "Mo58": 0.51, "O69": -1.11, "O70": -1.11, "H78": -0.47, "sum over the atoms from the gas": -2.72}, "work_function_eV": 4.4, "dipole_e_Å": 0.27, "other_bonds_since_the_reactants": "Mo53–H78, Mo54–H78, Mo55–O69, Mo58–C68, Mo58–O70, Mo59–C68, Mo59–O69, Mo62–O70 and 1 more formed, and C68–O69 parted"}], "vibrations_at_its_top": {"method": "r²SCAN+rVV10, harmonic, with imaginary wavenumbers written as negative", "moving_atoms": "C4H8O2", "zero_point_energy_less_the_reactants_eV": -0.24, "wavenumbers_per_cm": [3092, 3074, 3041, 3026, 3025, 2978, 2778, 1481, 1466, 1458, 1448, 1366, 1352, 1338, 1278, 1245, 1154, 1137, 1077, 1064, 1026, 990, 905, 879, 873, 786, 699, 642, 506, 493, 407, 337, 304, 293, 270, 212, 198, 141, 116, 77, 60, -1387]}, "positions_Å": {"the saddle": "Mo54 5.40 7.64 12.62; Mo55 4.49 10.32 12.65; Mo58 8.28 7.64 12.68; Mo59 7.26 10.24 12.65; C65 9.72 10.43 15.72; C66 8.57 9.88 16.55; C67 7.20 9.95 15.89; C68 7.13 9.20 14.58; O69 5.80 9.21 14.01; O70 7.56 7.89 14.72; H71 10.66 10.44 16.27; H72 9.90 9.75 14.85; H73 9.52 11.44 15.36; H74 8.52 10.44 17.49; H75 8.78 8.84 16.82; H76 6.44 9.52 16.55; H77 6.91 10.99 15.70; H78 6.83 7.08 14.13", "the path's end": "Mo53 6.37 5.16 12.59; Mo54 5.46 7.70 12.69; Mo55 4.48 10.32 12.61; Mo58 8.22 7.60 12.68; Mo59 7.28 10.21 12.70; Mo62 10.92 7.66 12.68; Mo63 9.99 10.34 12.64; C65 10.26 11.11 16.38; C66 9.38 9.89 16.61; C67 8.32 9.68 15.52; C68 8.91 9.32 14.17; O69 5.75 9.39 13.81; O70 9.53 8.05 14.23; H71 10.96 11.25 17.21; H72 10.86 11.00 15.47; H73 9.67 12.02 16.28; H74 8.85 9.99 17.56; H75 9.99 8.99 16.68; H76 7.64 8.87 15.82; H77 7.71 10.59 15.42; H78 6.71 6.75 13.78"}, "notes_on_the_results": {"doubts": ["By the path's end, Mo55–O69, Mo58–C68, Mo59–C68, Mo59–O69 and Mo63–C68 formed, and C68–O69 parted too. The energies include that."]}}, {"sort": "scission of one of its C–H bonds", "equation": "nPrCOOH → C₄H₇O₂* + H*, by C–H scission", "reacting_bonds": {"where_the_path's_search_began": "at a C bonded to two C and two H, over one Mo atom", "bonds_to_break": ["C67–H77"], "pairs_that_the_search_drew_together": ["H77–Mo49", "C67–Mo49"]}, "outcome": "One saddle was found on the path. The product has a lower form, which a learned potential found and DFT relaxed, and the way to it wasn't calculated. The reaction energy is that form's.", "values": [{"quantity": "barrier, from the bound molecule to the highest saddle", "eV": {"r²SCAN+rVV10": 0.53, "optB88-vdW": 0.62, "rev-vdW-DF2": 0.52, "RPBE": 0.74, "r²SCAN+rVV10 on a finer k-mesh": 0.52}, "agreement": "The slab's 3 methods with dispersion span 0.10 eV, or 19% of r²SCAN+rVV10's value."}, {"quantity": "energy of the highest saddle, from the reactants apart", "eV": {"r²SCAN+rVV10": -1.53, "optB88-vdW": -1.22, "rev-vdW-DF2": -1.27, "RPBE": 0.35, "r²SCAN+rVV10 on a finer k-mesh": -1.56}, "agreement": "The slab's 3 methods with dispersion agree on the sign, and span 0.31 eV, or 20% of r²SCAN+rVV10's value. RPBE, without dispersion, has the opposite sign to r²SCAN+rVV10."}, {"quantity": "reaction energy with all the products on the surface, from the reactants apart", "eV": {"r²SCAN+rVV10": -2.21, "optB88-vdW": -1.88, "rev-vdW-DF2": -1.91, "RPBE": -0.24, "r²SCAN+rVV10 on a finer k-mesh": -2.26}, "agreement": "The slab's 3 methods with dispersion agree on the sign, and span 0.33 eV, or 15% of r²SCAN+rVV10's value. RPBE, without dispersion, has the same sign as r²SCAN+rVV10."}], "states": [{"state": "the saddle", "is": "a saddle", "energy_eV": -1.53, "lengths_Å": {"C67–H77": 1.53, "H77–Mo49": 1.83, "C67–Mo49": 2.4}, "imaginary_wavenumber_per_cm": 973, "bonded_neighbours_Å": {"Mo49": "H77 1.83, C68 2.20, C67 2.40, 10 Mo at 2.64 to 3.34", "C67": "H76 1.09, C68 1.45, C66 1.51, Mo49 2.40", "H77": "Mo49 1.83"}, "bader_charges_e": {"Mo49": 0.27, "C67": -0.1, "H77": -0.21, "sum over the atoms from the gas": -1.11}, "work_function_eV": 3.93, "dipole_e_Å": 0.56, "other_bonds_since_the_reactants": "Mo49–C68, Mo50–O70, Mo53–O69 and Mo54–O69 formed"}, {"state": "the settled product", "bonded_neighbours_Å": {"Mo49": "C68 2.28, C67 2.34, 10 Mo at 2.65 to 3.28", "C67": "H76 1.09, C68 1.41, C66 1.51, Mo49 2.34", "H77": "Mo64 1.94, Mo63 1.98, Mo52 2.03"}, "bader_charges_e": {"Mo49": 0.21, "C67": -0.16, "H77": -0.49}, "work_function_eV": 4.08, "dipole_e_Å": 0.47}]}], "rates": {"about": "Rates are by transition-state theory, from each named method's energies on r²SCAN+rVV10's structures, with a value for each temperature. The spread is the range of the methods' logarithms. rev-vdW-DF2 and optB88-vdW are close kin, so their agreement shows little. Gases are ideal, with their translation, rigid rotation, symmetry number and spin. Calculated vibrations are r²SCAN+rVV10's harmonic ones, of the whole molecule and of the surface's light atoms that it engages. A small imaginary one counts as real, and any under 50 cm⁻¹ is raised to that. Estimated vibrations come from a rule of ours, which turns a gas's rigid motions into soft vibrations and is fitted to calculated ones, so their prefactors are only typical ones. On 919 calculated states, most of them outside that fit, it misses the free energy's thermal part by 12% on average (about 13-fold in a rate at 280 °C), and by far more with bulky ligands, so it's shifted to match a like calculated state where there is one. Every site is taken to cover 0.2 nm², to match the calculated one, to ignore its neighbours and to trap each molecule that strikes it while it's empty. Desorption follows from that by detailed balance. “At once” marks a constant over kT/h, about 10¹³ s⁻¹, where this theory fails and no spread is given. A reaction's rate is how fast an unreacted site is converted for good, if that were its only reaction. A product can fall back until its by-product leaves, or until a further step uses it up, which is assumed to take a second. Only the time that a site spends unreacted is counted, so a rate can exceed that step's. An H atom that splits off an arriving molecule on a metal is assumed not to return. The rate includes the wait for a molecule, so it can't exceed the collisions, and methods that all reach that limit may still differ on the barrier. Tunnelling, other conformers and a weakly bound molecule's free gliding are left out, so the spread isn't the whole error. These are single steps on an ideal face, and not rates of growth.", "celsius": [150, 250, 350, 450], "gas_pressure_Pa": 10, "log10_collisions_with_a_site_per_second": [4.4, 4.4, 4.4, 4.3], "the_whole_molecule": {"vibrations": "calculated", "entropy_of_adsorption_J_per_mol_K_at_250_C_and_1_bar": -197, "desorption": {"log10_prefactor_per_second_at_250_C": 18.5, "arrhenius_activation_energy_eV_at_250_C": {"r²SCAN+rVV10": 2.03, "rev-vdW-DF2": 1.76, "optB88-vdW": 1.81}, "log10_rate_constant_per_second": {"r²SCAN+rVV10": [-5.8, -1.1, 2.0, 4.2], "rev-vdW-DF2": [-2.6, 1.5, 4.2, 6.1], "optB88-vdW": [-3.2, 1.0, 3.8, 5.8], "spread": [3.2, 2.6, 2.2, 1.9]}}, "log10_share_of_sites_taken_if_it_did_not_react": {"r²SCAN+rVV10": [0.0, 0.0, 0.0, -0.3], "rev-vdW-DF2": [0.0, 0.0, -0.2, -1.8], "optB88-vdW": [0.0, 0.0, -0.1, -1.5], "spread": [0.0, 0.0, 0.2, 1.5]}}, "reactions": [{"equation": "nPrCOOH → C₄H₇O* + O* + H*, in which further bonds part too", "vibrations": "calculated", "over_its_transition_state_from_the_bound_molecule": {"log10_prefactor_per_second_at_250_C": 12.6, "arrhenius_activation_energy_eV_at_250_C": {"r²SCAN+rVV10": 0.3, "rev-vdW-DF2": 0.28, "optB88-vdW": 0.34}, "log10_rate_constant_per_second": {"r²SCAN+rVV10": [8.9, 9.6, 10.1, 10.5], "rev-vdW-DF2": [9.2, 9.8, 10.3, 10.6], "optB88-vdW": [8.5, 9.3, 9.8, 10.2], "spread": [0.7, 0.5, 0.5, 0.4]}}, "log10_reverse_rate_constant_per_second": {"r²SCAN+rVV10": [-23.4, -16.5, -11.8, -8.4], "rev-vdW-DF2": [-21.6, -15.1, -10.6, -7.4], "optB88-vdW": [-22.1, -15.5, -11.0, -7.7], "spread": [1.8, 1.4, 1.2, 1.0]}, "log10_chance_that_a_colliding_molecule_reacts_before_it_leaves": {"r²SCAN+rVV10": [0.0, 0.0, 0.0, 0.0], "rev-vdW-DF2": [0.0, 0.0, 0.0, 0.0], "optB88-vdW": [0.0, 0.0, 0.0, 0.0], "spread": [0.0, 0.0, 0.0, 0.0]}, "log10_rate_per_site_per_second_if_it_were_the_only_reaction": {"r²SCAN+rVV10": [4.4, 4.4, 4.4, 4.3], "rev-vdW-DF2": [4.4, 4.4, 4.4, 4.3], "optB88-vdW": [4.4, 4.4, 4.4, 4.3], "spread": [0.0, 0.0, 0.0, 0.0]}}, {"equation": "nPrCOOH → C₄H₇O₂* + H*, by C–H scission", "note": "By r²SCAN+rVV10 at 150 °C its H could return within a second, so its rate holds only if that H is carried off.", "vibrations": "calculated and estimated", "over_its_transition_state_from_the_bound_molecule": {"log10_prefactor_per_second_at_250_C": 12.9, "log10_rate_constant_per_second": {"r²SCAN+rVV10": [8.2, 9.1, 9.7, 10.2], "rev-vdW-DF2": [8.3, 9.2, 9.8, 10.3], "optB88-vdW": [7.1, 8.2, 9.0, 9.5], "spread": [1.2, 1.0, 0.8, 0.8]}}, "log10_rate_per_site_per_second_if_it_were_the_only_reaction": {"r²SCAN+rVV10": [4.4, 4.4, 4.4, 4.3], "rev-vdW-DF2": [4.4, 4.4, 4.4, 4.3], "optB88-vdW": [4.4, 4.4, 4.4, 4.3], "spread": [0.0, 0.0, 0.0, 0.0]}}]}, "run_times": ["placing of the adsorbate's starts, by geometry alone: 4 s on 4 vCPUs (AMD EPYC).", "relaxations with a learned potential, and not DFT, 2 runs (78 atoms): 1 to 33 s each on one shared H100.", "anneals by molecular dynamics, and relaxations with a learned potential, and not DFT, 3 runs (78 atoms): 16 to 41 s each on one shared H100.", "search for poses with the learned potential PET-MAD-S 1.6.0 and D3 (78 atoms): 786 s on 16 vCPUs (AMD EPYC).", "r²SCAN+rVV10 relaxation, with the learned potential PET-MAD choosing the steps, 10 runs (64 to 78 atoms): 94 to 581 s each on 16 vCPUs (AMD EPYC, Intel Xeon).", "r²SCAN+rVV10 single point, with a search for lower electronic states, 10 runs (64 to 78 atoms): 630 to 2,609 s each on 16 vCPUs (AMD EPYC, Intel Xeon).", "r²SCAN+rVV10 relaxation of a molecule in the DFT code, with the learned potential PET-MAD choosing the steps (14 atoms): 45 s on 8 vCPUs (AMD EPYC).", "r²SCAN+rVV10 single point of a molecule in the DFT code, with a search for lower electronic states, 2 runs (14 atoms): 27 to 43 s each on 8 vCPUs (AMD EPYC).", "search for the step's paths with the learned potential PET-MAD and D3(BJ), 2 runs (78 atoms): 1,699 to 2,000 s each on 16 vCPUs (Intel Xeon).", "r²SCAN+rVV10 search for saddles and their ends in the DFT code, with the learned potential PET-MAD choosing the steps, 2 runs (78 atoms): 3,478 to 12,954 s each on 32 vCPUs (Intel Xeon).", "rev-vdW-DF2 single point of a molecule in the DFT code, with a search for lower electronic states (14 atoms): 62 s on 8 vCPUs (Intel Xeon).", "optB88-vdW single point of a molecule in the DFT code, with a search for lower electronic states (14 atoms): 17 s on 8 vCPUs (AMD EPYC).", "RPBE single point of a molecule in the DFT code, with a search for lower electronic states (14 atoms): 38 s on 8 vCPUs (Intel Xeon).", "rev-vdW-DF2 single point, with a search for lower electronic states, 3 runs (64 to 78 atoms): 327 to 1,012 s each on 16 vCPUs (AMD EPYC, Intel Xeon).", "optB88-vdW single point, with a search for lower electronic states, 3 runs (64 to 78 atoms): 302 to 442 s each on 16 vCPUs (AMD EPYC).", "RPBE single point, with a search for lower electronic states, 3 runs (64 to 78 atoms): 357 to 535 s each on 16 vCPUs (AMD EPYC, Intel Xeon).", "r²SCAN+rVV10 single point, with a search for lower electronic states, 3 runs (64 to 78 atoms): 615 to 722 s each on 32 vCPUs (AMD EPYC).", "rev-vdW-DF2 single points on 3 structures in the DFT code, with a search for lower electronic states, 2 runs (78 atoms): 1,217 to 3,497 s each on 16 vCPUs (AMD EPYC, Intel Xeon).", "optB88-vdW single points on 3 structures in the DFT code, with a search for lower electronic states, 2 runs (78 atoms): 1,369 to 1,780 s each on 16 vCPUs (AMD EPYC, Intel Xeon).", "RPBE single points on 3 structures in the DFT code, with a search for lower electronic states, 2 runs (78 atoms): 1,390 to 1,925 s each on 16 vCPUs (AMD EPYC, Intel Xeon).", "r²SCAN+rVV10 single points on 3 structures in the DFT code, with a search for lower electronic states, 2 runs (78 atoms): 2,270 to 2,982 s each on 32 vCPUs (AMD EPYC).", "r²SCAN+rVV10 force constants by finite differences in the DFT code, 12 runs (78 atoms): 1,030 to 3,242 s each on 16 vCPUs (AMD EPYC, Intel Xeon).", "r²SCAN+rVV10 force constants by finite differences in the DFT code (14 atoms): 401 s on 8 vCPUs (AMD EPYC)."]}